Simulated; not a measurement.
{"formula": "YRuZn", "space_group": "Imma", "property": "magnetic moments under pressure", "method": {"name": "r²SCAN, from cells of slightly less and more volume with the shape and atoms relaxed, at 0 K", "program": "dft", "known_error": "In our tests of r²SCAN on three strongly magnetic metals, the net moment's fall with pressure was within 12% of the measured one in two of them, but three times too small in YFe₂, and in 29 crystals whose d ln m/d ln V was 1 or more, another meta-GGA found no magnetic order in half, and typically differed by a factor of two in the rest."}, "notes": ["The remaining notes are on the crystal's structure and ground state.", "r²SCAN can give a metal moments that are too large, or that the real one lacks, and can choose the wrong order."], "caution": "The crystal's structure or ground state is in some doubt; see the notes after the results.", "values": {"log_moment_slope_with_log_volume": 3.2, "hydrostatic_bulk_modulus_GPa": 118}, "structure": {"cell": {"a": 5.246, "b": 5.441, "c": 7.514}, "sites": [["Y", "4e", 0, 0.25, 0.6315], ["Ru", "4a", 0, 0, 0], ["Zn", "4c", 0.25, 0.25, 0.25]], "relaxed_in": "r²SCAN", "starting_structure": "a calculated one from the Alexandria database"}, "ground_state": {"method": "r²SCAN", "program": "dft", "energy_above_hull_meV_per_atom": 2, "magnetic_order": "ferromagnetic"}, "notes_on_the_results": {"notes": ["With 2% less and more volume (steps of 0.02 in ln V), and the shape and atoms relaxed, in the same magnetic order, the pressure changes by +2.45 and −2.25 GPa, which is a bulk modulus of 118 GPa. Each 1% of volume changes a by 0.52%, b by 0.26% and c by 0.22%.", "The integral of the spin density's size, which is 0.25 μB per atom, changes by −6.48% when squeezed and by +6.31% when stretched, so d ln m/d ln V is 3.20. The net moment changes by −0.027 and +0.025 μB per formula unit.", "The remaining notes are on the crystal's structure and ground state.", "The ground state leaves out spin–orbit coupling, which is strong on Ru, and can change or remove the moments, and with them the order and any gap."]}, "run_times": {"this_property": ["r²SCAN relaxation in a fixed cell, 8 runs (6 atoms, 800 k-points, spin-polarised): from 12 s to 22 s (both of those: 2 steps) on 16 vCPUs (AMD EPYC), summing to 2.4 min."]}}